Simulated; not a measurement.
{"property": "core-level binding energies and their shifts (XPS)", "surface": "Si(100)-(2×1), with one OH and one H on each dimer, and every OH on the same side of the row", "species": "ZrCl4 (zirconium tetrachloride), adsorbed whole. Its Zr is bonded to 2 O of the surface.", "structure_from": "r²SCAN+rVV10 in our DFT code relaxed it, after a search with a learned potential. It's the lowest structure found in which the adsorbate stays whole, and its reactions, which may lead lower, weren't searched for. In that functional it lies at -1.25 eV from the clean slab and the free adsorbate.", "series": ["Core levels after adsorption of compounds of Zr on Si(100)-(2×1), with one OH and one H on each dimer, and every OH on the same side of the row, changing the ligands", "Core levels after adsorption of the compounds MCl4 on Si(100)-(2×1), with one OH and one H on each dimer, and every OH on the same side of the row, changing the central atom M", "Core levels after adsorption of ZrCl4 on the hydroxylated (100) faces of Si and Ge, changing the share of Ge", "Core levels after adsorption of ZrCl4 on Si(100), changing how the surface is ended"], "slab": "The slab was cut from the bulk crystal, with 7 atomic layers and an H-capped back. The lowest 2 layers and their H are held. The best arrangements from annealing with the learned potential PET-MAD-S were at most 0.01 eV lower in DFT. Here its cell has 56 Si, 24 H, 4 O, Zr and 4 Cl in all, on 1.18 nm², which makes 0.85 of the added species per nm². The clean face is metastable, as a rearranged form of a slab of 84 atoms lies about 0.8 eV lower in r²SCAN+rVV10.", "definition": "A binding energy is the energy that takes one electron out of that atom's core shell, with the other electrons relaxed and the nuclei held, as in the main line of an X-ray photoelectron spectrum (XPS). It counts from the clean face's vacuum level, with the substrate's own lines held where they are on the clean face, as spectra are aligned in practice. A measured spectrum counts from the sample's Fermi level, and so lies several eV lower, so it's the distances between the lines here, the substrate's included, that compare with one. A shift is this line less the other, so that a positive one is a higher binding energy. Its initial-state part is the change in the depth of the shell's Kohn–Sham level without a hole, and its final-state part is the rest, which is negative where the hole is better screened. Satellites, multiplets and vibrations are left out.", "method": "Plane-wave PAW DFT in VASP 6.6.1, in r²SCAN, HSE06 and PBEsol, all on that one structure, with a cutoff of 450 eV, real-space projectors, Gaussian smearing of 0.05 eV, a shifted 2×2 mesh, and the Coulomb kernel cut off across the vacuum. The PAW files are Si_GW, H, O, Zr_sv and Cl_GW. Each energy is the difference of two self-consistent total energies, with and without the hole (ΔSCF). The hole is spherical and has no spin, and the rest of the core is frozen. The runs have no spin. The electron leaves the slab. Our own classical correction turns the thin slab, with a hole in every cell, into a thick solid with one hole. It treats the hole as a charge in a layered dielectric (after Komsa and Pasquarello, Phys. Rev. Lett. 110, 095505, 2013), whose permittivity is the slab's own answer to a field in r²SCAN. With a hole the bands' fillings are held, with few or no empty bands, so VASP's warnings of too few bands and of their order are expected. The energy is minimised until a step gains under 3 meV, or for at most 16 steps (twice, if those still gain over 30), in PBEsol from the ground state's orbitals, and then in each other functional from the last one's. That aims at the state which grows out of the ground state, though where the hole pulls an empty level down, electrons can drift into it. HSE06 took one point of that mesh, plus r²SCAN's change from there to the whole mesh. Charges are Bader's, from critic2, and count the hole's own. They're only a rough guide to a shift, since a hole makes its atom's basin swell, and the border between two atoms of one element moves easily. So a species' gain of Bader electrons overstates what the hole draws from the slab, most of all where its atom is bonded to the surface. A bond here is a distance within about 0.4 Å of the sum of two covalent radii.", "scale": "The calculation gives only differences, so each functional is made to match one measured line of each element, which no shift depends on: Zr 3d5/2 at 178.8 eV from the Fermi level in zirconium (as given by the X-Ray Data Booklet), with HSE06 made to match r²SCAN on ZrCl4 gas instead; Cl 2p3/2 at 207.39 eV in HCl gas (as given by Beach, 1985); O 1s at 539.9 eV in H2O gas (as given by Ozaki et al., 2016); Si 2p3/2 at 107.1 eV in SiH4 gas (our estimate from the 107.3 eV that Ozaki et al., 2016 give for Si 2p, which we take for the doublet's centre). ", "known_errors": "Our lab check was on bare and ended faces of Si, Ge, diamond and SiC, small organic molecules on Si and Ge, and bare III–V faces. r²SCAN missed 31 measured shifts between two lines of one element in one sample by 0.12 eV on average, or 25% of their mean size (HSE06 by 0.12 eV and PBEsol by 0.14 eV), and by 0.6 at most, and had the right sign in 24 of the 25 of 0.2 eV or more. It missed 6 distances between lines of unlike elements by 0.17 eV on average, or 0.06% (HSE06 by 0.16 eV and PBEsol by 0.24 eV), and by 0.3 at most. In a change of those from one species or surface to another it missed by 0.23 eV, or 25% of the changes' mean size. That met our own marks. It had no case like this one, with such a species on this sort of substrate, so these values' errors may be larger. A transition metal's own line in a compound is less sure: r²SCAN missed 6 measured shifts of Ti, Cr, Fe and Co between gases by 0.45 eV on average, or 18% (HSE06 by 0.30 eV). The scale of Zr is set in a metallic crystal, and carries over to other materials less well. On such scales r²SCAN's binding energies of gases were off from measurements by -0.1 to +0.1 eV for Sn, -1.2 to -0.3 eV for Ti, -1.1 to -0.3 eV for Cr, +0.3 to +0.4 eV for Fe and +0.2 to +0.9 eV for Co (at most 0.3%), and no other element was tested. A distance between such a line and another element's has that error too, and shifts between like compounds should be surer. On the molecules by which we chose the PAW files, r²SCAN's shifts differed on average from those of all-electron PySCF, whose whole core relaxes, by 0.05 eV for Zr (2%; 4 molecules; 0.05 eV in the final-state part alone), 0.09 eV for Cl (3%; 7 molecules; 0.03 eV in the final-state part alone), 0.03 eV for O (2%; 8 molecules; 0.05 eV in the final-state part alone) and 0.18 eV for Si (7%; 6 molecules; 0.11 eV in the final-state part alone). In tests on a few insulators and semiconductors, a line moved by 0.03 eV on average and 0.16 at most with the holes twice as far apart, at the same coverage (21 holes, in PBEsol); by 0.03 eV on average and 0.10 at most with a thicker slab (9 holes, in PBEsol); by 0.01 eV on average and 0.08 at most with a finer k-mesh (15 holes, in PBEsol); by 0.03 eV on average and 0.13 at most with a cutoff of 600 eV and exact projectors (9 holes, in r²SCAN). No shift of a surface species from a free molecule was checked against measurements, and such a one also has the error of the face's vacuum level. The lines are for this coverage, and include the field of the species in the other cells. In three PBEsol tests outside metals, a quarter of the coverage moved a line by 0.14 to 0.37 eV, or 14 to 27% of the species' change to the vacuum level. A line also depends on its structure: bonds 0.02 Å shorter moved one molecule's Hf 4f by 0.22 eV.", "substrate": {"about": "Its own lines are of a hole on one atom near the clean slab's middle, which is only 6 Å under its outermost atoms, moved by their initial-state shifts to the mean of that element's atoms there.", "binding_energy_eV": {"Si 2p3/2": {"r²SCAN": 103.57, "HSE06": 103.68, "PBEsol": 103.71}}, "standard_deviation_of_those_atoms'_levels_in_r²SCAN_eV": {"Si": 0.15}, "electronic_permittivity_in_the_slab's_middle_in_r²SCAN": 11.6, "change_of_the_vacuum_level_from_the_clean_face's_in_r²SCAN_eV": 1.17}, "lines": [{"line": "Zr 3d5/2", "atom": "Zr1", "which_is": "Zr in ZrCl4, bonded to 4 Cl, and to 2 O of the surface", "atoms_like_it_with_itself": 1, "bond_lengths_ang": {"Cl": [2.36, 2.36, 2.4, 2.4], "surface O": [2.39, 2.42]}, "height_over_the_clean_face's_outermost_heavy_atom_ang": 1.5, "doubt": "Its energy was slow to settle, probably as electrons drifted into a level that the hole pulls down. So every functional's value may include some or all of that transfer, and a measured line may be split, or lie higher. ", "binding_energy_eV": {"r²SCAN": 186.66, "HSE06": 186.72, "PBEsol": 186.24}, "shifts": [{"from": "free ZrCl4's Zr bonded to 4 Cl", "eV": {"r²SCAN": -2.69, "HSE06": -2.63, "PBEsol": -2.71}, "initial-state_part_in_r²SCAN_eV": -1.06, "final-state_part_in_r²SCAN_eV": -1.63}], "in_r²SCAN": {"bader_charge_without_and_with_the_hole_e": [2.43, 2.32], "species'_gain_of_bader_electrons_with_the_hole": 0.33, "correction_for_the_hole's_images_already_included_eV": 3.03}}, {"line": "Cl 2p3/2", "atom": "Cl2", "which_is": "Cl in ZrCl4, bonded to Zr", "atoms_like_it_with_itself": 4, "bond_lengths_ang": {"Zr": [2.4]}, "height_over_the_clean_face's_outermost_heavy_atom_ang": 0.2, "binding_energy_eV": {"r²SCAN": 202.73, "HSE06": 202.74, "PBEsol": 202.74}, "shifts": [{"from": "free ZrCl4's Cl bonded to Zr", "eV": {"r²SCAN": -3.27, "HSE06": -3.28, "PBEsol": -3.27}, "initial-state_part_in_r²SCAN_eV": -1.61, "final-state_part_in_r²SCAN_eV": -1.66}], "in_r²SCAN": {"bader_charge_without_and_with_the_hole_e": [-0.65, 0.02], "species'_gain_of_bader_electrons_with_the_hole": 0.13, "correction_for_the_hole's_images_already_included_eV": 2.9}}, {"line": "O 1s", "atom": "O3", "which_is": "surface O bonded to H and Si, and to Zr of the species", "atoms_like_it_with_itself": 2, "bond_lengths_ang": {"H": [0.97], "Si": [1.7], "species Zr": [2.39]}, "height_over_the_clean_face's_outermost_heavy_atom_ang": 0.0, "binding_energy_eV": {"r²SCAN": 537.13, "HSE06": 537.11, "PBEsol": 537.05}, "in_r²SCAN": {"bader_charge_without_and_with_the_hole_e": [-1.5, -0.92], "correction_for_the_hole's_images_already_included_eV": 2.79}}], "agreement_of_the_functionals": {"shifts_whose_sign_they_agree_on": 2, "shifts_whose_sign_they_disagree_on": 0, "their_mean_span": "0.05 eV, or 2% of the shifts' mean size"}, "clean_face's_top_atoms'_binding_energies_in_r²SCAN_eV": ["O bonded to H and Si, 0.0 Å deep: 536.60"], "structure": {"about": "In Å, with z along the outward normal. The atoms with lines are numbered, and the rest of the species and the slab's nearest atoms follow.", "cell_ang": [[10.872, 0.0, 0.0], [0.0, 10.872, 0.0], [0.0, 0.0, 24.0]], "atoms": ["Zr1 0.00 0.00 0.00", "Cl2 -1.45 1.37 -1.35", "O3 1.56 1.08 -1.46", "Cl -1.53 -0.96 1.53", "Cl 1.69 -1.70 -0.08", "Cl 0.92 1.59 1.48", "H 2.07 1.77 -1.01", "Si 1.99 0.68 -3.06", "O -1.10 -1.61 -1.44", "H -1.50 -2.28 -0.87", "H -1.43 4.22 -1.61", "H -4.30 1.34 -1.62", "H 4.14 -1.36 -1.68", "H 1.28 -4.20 -1.66", "Si 0.13 -0.21 -4.21", "Si -2.74 2.66 -4.20", "Si 3.69 -1.02 -3.06", "Si 2.83 2.51 -4.29", "Si -1.81 4.48 -3.02", "O 3.97 3.68 -1.51", "Si -4.56 1.73 -3.04"]}, "run_times": ["the ground state of a slab in VASP, in PBEsol and then r²SCAN, with its answer to a field (89 atoms): 824 s on 16 vCPUs (Intel Xeon).", "the ground state of a slab in VASP, in PBEsol and then r²SCAN and then HSE06 (89 atoms): 566 s on 16 vCPUs (Intel Xeon).", "a core hole of a slab in VASP, in PBEsol and then r²SCAN, 3 runs (89 atoms): 231 to 392 s each on 16 vCPUs (AMD EPYC, Intel Xeon).", "a core hole of a slab in VASP, in PBEsol and then r²SCAN and then HSE06, 3 runs (89 atoms): 343 to 581 s each on 16 vCPUs (AMD EPYC)."]}